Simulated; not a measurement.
{"material": "amorphous Be₀.₈Al₀.₂O₁.₁ on Si", "family": "amorphous insulators on silicon, germanium and other cubic channels", "design": {"channel": "Si", "host": "Be", "guest": "Al", "share": 0.2, "nitrogen": 0}, "what": "one periodic stack of amorphous Be₀.₈Al₀.₂O₁.₁ and Si(001), with two interfaces", "formula": "Al16Be64O104Si88", "method": "A stack is periodic, with two abrupt interfaces on Si(001), and has no native oxide, interlayer, hydrogen or fixed charge. The insulator has just enough extra anions to take the electrons of the faces' cut bonds. The insulator was melted and quenched between the faces by the learned potential PET-MAD, with every mass set to 25 u, under restraints that keep the channel whole, its back bonds free of anions, the anions apart and the film unpolarised. Then r²SCAN relaxed it for up to about eight steps at one k-point, with the channel's inner planes held, and lined up the two sides by the potentials at their atoms. The insulator's edges are medians over 6 cells of the glass alone, which PET-MAD quenched and r²SCAN relaxed. They are from PBE0 with 1/ε∞ of exact exchange, in one snapshot of PET-MAD's zero-point and 300 K vibrations. The channel's edges are HSE06's at r²SCAN's lattice, with the valence edge raised as spin–orbit coupling raises r²SCAN's. The code is our DFT code, but for the channel's lattice and spin–orbit shift and the glass's ε∞, which are VASP's.", "check_against_measurements": {"summary": "This method failed its check, against internal photoemission from one group on 12 channels and photoemission from seven groups on silicon. Between channels, a change in the insulator's conduction edge over the channel's valence edge was 0.68 eV off (root mean square), where 0.5 was allowed and predicting no change gives 0.70. A change of insulator was 0.69 eV off for electrons, against 0.64, and 0.87 for holes, against 0.92. Without silica, both were about twice as far off as predicting no change. Against internal photoemission, the conduction edges of insulators other than silica lay 0.5 eV too low on silicon, on average, and 0.5 eV too high on germanium. Barriers for holes were 0.7 eV too high on average, and Al₂O₃'s and HfO₂'s on silicon 0.9 to 2.3 eV too high. Nine of the alloy channels weren't compared, SiGe among them. The channel's gap, which the barrier for electrons subtracts, is unchecked, as are the density, the permittivity and the bonds.", "properties": {}}, "caveats": ["The potential feels no long-range field, and it sets where the ions near the interface end up, and so the interface's dipole. Melting eight pairs again in r²SCAN moved their mean barriers by up to 0.7 eV, and the standard errors leave that out.", "A stack has a gap if r²SCAN gives it over 0.3 eV at its one k-point. The others are averaged in, and the mean is unsound if they are the majority.", "By our own rule, a cell is partly crystallised if its cations' strongest Bragg peak is over half a perfect crystal's. Glassy ones have 0.15 to 0.4 of it, and some lie between.", "The hybrid's gaps of these glasses can miss those of real films by about 2 eV either way. Silica's is 9.9 eV against a measured 8.9 (Afanas'ev and Stesmans, 2000)."], "this_stack": {"electron_barrier_ev": 2.724, "hole_barrier_ev": 4.16, "r2scan_gap_at_one_k_point_ev": 1.368}, "mean_of_all_stacks": {"electron_barrier_ev": 2.09, "hole_barrier_ev": 4.794, "percent_with_a_gap": 80.0}, "partly_crystallised": false, "strongest_bragg_peak_of_the_cations": 0.17, "mean_atom_of_the_channel_faces": {"bonds_to_insulator_anions": 1.938, "bonds_to_insulator_cations": 0.0, "bonds_along_the_face": 0.125, "share_with_under_four_bonds": 0.0}, "largest_force_left_ev_angstrom": 0.309, "quench_ps": 14.4, "structure_from_learned_potential": {"lattice_angstrom": [[10.88, 0.0, 0.0], [0.0, 10.88, 0.0], [0.0, 0.0, 31.723]], "sites_fractional": [["Si", 0.024, 0.0193, 0.4304], ["Si", 0.2334, 0.2239, 0.4264], ["Si", 0.9836, 0.4613, 0.4366], ["Si", 0.2903, 0.7835, 0.4315], ["Si", 0.5004, 0.9913, 0.4309], ["Si", 0.8002, 0.2986, 0.4233], ["Si", 0.528, 0.5267, 0.4231], ["Si", 0.7399, 0.7338, 0.4295], ["Si", 0.1243, 0.3729, 0.3871], ["Si", 0.3814, 0.1207, 0.3857], ["Si", 0.1356, 0.8783, 0.3878], ["Si", 0.3809, 0.6369, 0.3851], ["Si", 0.6326, 0.3764, 0.3844], ["Si", 0.8848, 0.1304, 0.3859], ["Si", 0.6318, 0.8759, 0.3863], ["Si", 0.8825, 0.6201, 0.3887], ["Si", 0.0038, 0.253, 0.3418], ["Si", 0.2531, 0.0005, 0.3425], ["Si", 0.0045, 0.7509, 0.3458], ["Si", 0.2515, 0.503, 0.3452], ["Si", 0.502, 0.2509, 0.3435], ["Si", 0.7548, 0.004, 0.3442], ["Si", 0.5061, 0.7557, 0.3418], ["Si", 0.7545, 0.5056, 0.3424], ["Si", 0.125, 0.125, 0.3001], ["Si", 0.375, 0.375, 0.3001], ["Si", 0.125, 0.625, 0.3001], ["Si", 0.375, 0.875, 0.3001], ["Si", 0.625, 0.125, 0.3001], ["Si", 0.875, 0.375, 0.3001], ["Si", 0.625, 0.625, 0.3001], ["Si", 0.875, 0.875, 0.3001], ["Si", 0.0, 0.0, 0.2572], ["Si", 0.25, 0.25, 0.2572], ["Si", 0.0, 0.5, 0.2572], ["Si", 0.25, 0.75, 0.2572], ["Si", 0.5, 0.0, 0.2572], ["Si", 0.75, 0.25, 0.2572], ["Si", 0.5, 0.5, 0.2572], ["Si", 0.75, 0.75, 0.2572], ["Si", 0.125, 0.375, 0.2143], ["Si", 0.375, 0.125, 0.2143], ["Si", 0.125, 0.875, 0.2143], ["Si", 0.375, 0.625, 0.2143], ["Si", 0.625, 0.375, 0.2143], ["Si", 0.875, 0.125, 0.2143], ["Si", 0.625, 0.875, 0.2143], ["Si", 0.875, 0.625, 0.2143], ["Si", 0.0, 0.25, 0.1715], ["Si", 0.25, 0.0, 0.1715], ["Si", 0.0, 0.75, 0.1715], ["Si", 0.25, 0.5, 0.1715], ["Si", 0.5, 0.25, 0.1715], ["Si", 0.75, 0.0, 0.1715], ["Si", 0.5, 0.75, 0.1715], ["Si", 0.75, 0.5, 0.1715], ["Si", 0.125, 0.125, 0.1286], ["Si", 0.375, 0.375, 0.1286], ["Si", 0.125, 0.625, 0.1286], ["Si", 0.375, 0.875, 0.1286], ["Si", 0.625, 0.125, 0.1286], ["Si", 0.875, 0.375, 0.1286], ["Si", 0.625, 0.625, 0.1286], ["Si", 0.875, 0.875, 0.1286], ["Si", 0.9978, 0.0084, 0.0853], ["Si", 0.2499, 0.2479, 0.0846], ["Si", 0.0033, 0.5026, 0.0859], ["Si", 0.2499, 0.7488, 0.082], ["Si", 0.4971, 0.0066, 0.0855], ["Si", 0.7511, 0.2469, 0.086], ["Si", 0.4946, 0.5092, 0.0839], ["Si", 0.7464, 0.7494, 0.0864], ["Si", 0.1299, 0.3788, 0.0425], ["Si", 0.3773, 0.1299, 0.0387], ["Si", 0.1245, 0.8887, 0.0428], ["Si", 0.3711, 0.6245, 0.0329], ["Si", 0.6327, 0.3839, 0.0473], ["Si", 0.8737, 0.1284, 0.0391], ["Si", 0.6234, 0.8806, 0.0449], ["Si", 0.8761, 0.6285, 0.0445], ["Si", 0.9801, 0.2831, 0.0003], ["Si", 0.2646, 0.988, 0.9953], ["Si", 0.9806, 0.7766, 0.0049], ["Si", 0.2691, 0.4602, 0.9898], ["Si", 0.5004, 0.2795, 0.0035], ["Si", 0.7679, 0.9746, 0.999], ["Si", 0.4807, 0.7898, 0.9986], ["Si", 0.7702, 0.4869, 0.0018], ["O", 0.6818, 0.7123, 0.8202], ["O", 0.5256, 0.3982, 0.8913], ["O", 0.0515, 0.2235, 0.8167], ["Be", 0.4046, 0.4988, 0.5683], ["Be", 0.5528, 0.6412, 0.5648], ["O", 0.4896, 0.4843, 0.471], ["O", 0.7881, 0.4446, 0.875], ["Be", 0.9135, 0.8427, 0.6695], ["Be", 0.4684, 0.3915, 0.846], ["Be", 0.159, 0.9519, 0.6602], ["Be", 0.1945, 0.7609, 0.8613], ["Be", 0.1053, 0.3617, 0.9239], ["Al", 0.3482, 0.051, 0.5966], ["Be", 0.9205, 0.8737, 0.7427], ["O", 0.2341, 0.6595, 0.7207], ["O", 0.3247, 0.6071, 0.5768], ["Be", 0.6344, 0.6567, 0.9416], ["O", 0.4413, 0.9524, 0.8052], ["Be", 0.5312, 0.3698, 0.697], ["O", 0.5761, 0.4819, 0.82], ["Be", 0.0184, 0.4749, 0.5244], ["Be", 0.8703, 0.2001, 0.6429], ["Al", 0.8898, 0.945, 0.6051], ["Be", 0.113, 0.6656, 0.4856], ["Be", 0.031, 0.6859, 0.927], ["Be", 0.2025, 0.126, 0.6761], ["Be", 0.7762, 0.9173, 0.8565], ["O", 0.6116, 0.6772, 0.6755], ["Be", 0.9489, 0.8615, 0.8054], ["O", 0.8719, 0.3821, 0.9834], ["O", 0.3648, 0.8797, 0.5879], ["Be", 0.1347, 0.9919, 0.7516], ["O", 0.6948, 0.0242, 0.9565], ["Be", 0.685, 0.7677, 0.52], ["O", 0.3988, 0.3749, 0.9795], ["O", 0.6138, 0.8487, 0.7537], ["O", 0.0194, 0.5569, 0.7557], ["Be", 0.9366, 0.3314, 0.5811], ["O", 0.3082, 0.8426, 0.8701], ["O", 0.8362, 0.0983, 0.6102], ["Be", 0.3195, 0.6386, 0.8095], ["Be", 0.7107, 0.8399, 0.7891], ["Be", 0.663, 0.7433, 0.8684], ["Be", 0.8151, 0.6578, 0.7995], ["Be", 0.2195, 0.5076, 0.5627], ["Al", 0.3224, 0.9719, 0.9032], ["O", 0.0303, 0.5963, 0.4509], ["O", 0.224, 0.8192, 0.6595], ["Be", 0.8482, 0.0728, 0.7134], ["Be", 0.6164, 0.1656, 0.5801], ["Be", 0.8389, 0.1092, 0.5579], ["O", 0.2403, 0.7114, 0.4707], ["Be", 0.7406, 0.0967, 0.7907], ["O", 0.2218, 0.036, 0.9452], ["Be", 0.952, 0.7345, 0.8709], ["O", 0.7358, 0.5553, 0.6095], ["O", 0.9334, 0.4665, 0.5626], ["Be", 0.3047, 0.7636, 0.6972], ["O", 0.7114, 0.4732, 0.521], ["O", 0.3336, 0.4064, 0.5402], ["O", 0.8738, 0.8728, 0.9857], ["Be", 0.3091, 0.2306, 0.8746], ["O", 0.886, 0.9623, 0.55], ["Be", 0.2631, 0.3943, 0.8064], ["O", 0.9794, 0.3922, 0.4851], ["Be", 0.4054, 0.5304, 0.7509], ["Be", 0.6308, 0.0119, 0.5123], ["Al", 0.3076, 0.3117, 0.719], ["O", 0.6479, 0.305, 0.59], ["O", 0.1915, 0.6891, 0.8189], ["Be", 0.9058, 0.5277, 0.88], ["O", 0.5393, 0.5928, 0.7535], ["Be", 0.7086, 0.1902, 0.8634], ["Be", 0.6504, 0.4796, 0.7682], ["O", 0.9686, 0.3024, 0.6287], ["O", 0.8097, 0.7183, 0.5441], ["O", 0.3644, 0.8793, 0.9831], ["O", 0.9073, 0.2351, 0.5461], ["O", 0.0218, 0.913, 0.6365], ["O", 0.4395, 0.7089, 0.8189], ["Be", 0.7857, 0.2946, 0.7225], ["Be", 0.4073, 0.8351, 0.835], ["Be", 0.1681, 0.1951, 0.7894], ["Be", 0.4824, 0.3144, 0.9272], ["O", 0.9346, 0.62, 0.8322], ["Be", 0.6259, 0.436, 0.6144], ["O", 0.8571, 0.101, 0.7607], ["Be", 0.6888, 0.1653, 0.9425], ["O", 0.6857, 0.8671, 0.889], ["Be", 0.3189, 0.0358, 0.8149], ["O", 0.4579, 0.249, 0.7136], ["Al", 0.0781, 0.5743, 0.8091], ["O", 0.1292, 0.719, 0.5984], ["Al", 0.5559, 0.7321, 0.7227], ["Be", 0.4785, 0.1113, 0.8901], ["O", 0.955, 0.9551, 0.4681], ["O", 0.4007, 0.2124, 0.9125], ["O", 0.1286, 0.1253, 0.4428], ["Be", 0.153, 0.165, 0.9316], ["O", 0.539, 0.4975, 0.5746], ["O", 0.5798, 0.6692, 0.5194], ["O", 0.3168, 0.0808, 0.8606], ["O", 0.6175, 0.6373, 0.8941], ["O", 0.7696, 0.2198, 0.9072], ["Be", 0.2693, 0.2988, 0.5686], ["Be", 0.5719, 0.0472, 0.8161], ["O", 0.1889, 0.4594, 0.9473], ["O", 0.2197, 0.0628, 0.783], ["Be", 0.505, 0.5821, 0.6607], ["O", 0.3331, 0.5134, 0.7901], ["O", 0.0661, 0.7088, 0.9717], ["Be", 0.6195, 0.3813, 0.5475], ["O", 0.6157, 0.8923, 0.5336], ["O", 0.573, 0.746, 0.5981], ["O", 0.8916, 0.3421, 0.7515], ["Be", 0.4792, 0.8951, 0.7599], ["O", 0.3528, 0.3211, 0.8378], ["Be", 0.8509, 0.3357, 0.897], ["O", 0.7774, 0.5453, 0.7702], ["O", 0.9072, 0.6428, 0.9087], ["Al", 0.6406, 0.493, 0.8732], ["O", 0.7754, 0.2539, 0.4732], ["Be", 0.8961, 0.4813, 0.7586], ["O", 0.0595, 0.2388, 0.9587], ["O", 0.5517, 0.2919, 0.5132], ["O", 0.5828, 0.2484, 0.9608], ["Be", 0.0814, 0.3249, 0.8547], ["O", 0.9059, 0.8639, 0.851], ["Al", 0.9116, 0.2273, 0.791], ["O", 0.1818, 0.3896, 0.5932], ["O", 0.8083, 0.8247, 0.6322], ["O", 0.6932, 0.12, 0.537], ["O", 0.2438, 0.0534, 0.6379], ["O", 0.6017, 0.1242, 0.7739], ["Be", 0.5559, 0.6321, 0.8063], ["O", 0.872, 0.9364, 0.7034], ["O", 0.8476, 0.7933, 0.7755], ["O", 0.1267, 0.5628, 0.5299], ["O", 0.9968, 0.724, 0.6799], ["Al", 0.9072, 0.8481, 0.5098], ["O", 0.415, 0.8204, 0.7233], ["O", 0.5534, 0.4473, 0.6571], ["O", 0.5766, 0.0591, 0.4694], ["O", 0.2325, 0.3008, 0.7665], ["O", 0.3961, 0.8873, 0.4443], ["O", 0.7862, 0.2055, 0.8242], ["Be", 0.8846, 0.2943, 0.5037], ["O", 0.9888, 0.3876, 0.8924], ["O", 0.5216, 0.055, 0.5943], ["Be", 0.6148, 0.5542, 0.4949], ["Al", 0.8019, 0.5611, 0.5581], ["O", 0.1411, 0.5044, 0.6725], ["O", 0.5697, 0.7801, 0.9564], ["O", 0.6882, 0.5528, 0.9667], ["O", 0.1366, 0.438, 0.8294], ["O", 0.088, 0.752, 0.8892], ["O", 0.4796, 0.9824, 0.9135], ["Al", 0.1159, 0.367, 0.6438], ["O", 0.7693, 0.7989, 0.4747], ["Be", 0.091, 0.6926, 0.5535], ["O", 0.0414, 0.7622, 0.5158], ["Al", 0.2936, 0.7366, 0.6119], ["O", 0.6474, 0.3527, 0.7346], ["Al", 0.7026, 0.7043, 0.6298], ["O", 0.0359, 0.9043, 0.7697], ["Al", 0.527, 0.893, 0.5796], ["Be", 0.0847, 0.7763, 0.641], ["Be", 0.2811, 0.5582, 0.6861], ["O", 0.2064, 0.2672, 0.6775], ["Al", 0.4151, 0.3552, 0.4957], ["O", 0.3737, 0.6435, 0.6568], ["Al", 0.082, 0.6167, 0.7089], ["O", 0.8152, 0.1945, 0.6881], ["O", 0.6427, 0.6167, 0.4417], ["Be", 0.6025, 0.9137, 0.9264], ["O", 0.1708, 0.2536, 0.8929], ["O", 0.3104, 0.2875, 0.4632], ["Be", 0.655, 0.2065, 0.4982], ["O", 0.7092, 0.9682, 0.8157], ["O", 0.3706, 0.4609, 0.7101], ["O", 0.1437, 0.0272, 0.7045], ["O", 0.3098, 0.1713, 0.5645], ["Be", 0.5632, 0.227, 0.7459], ["O", 0.5812, 0.1305, 0.8577]]}, "structure_after_r2scan": {"lattice_angstrom": [[10.88, 0.0, 0.0], [0.0, 10.88, 0.0], [0.0, 0.0, 31.723]], "sites_fractional": [["Si", 0.0254, 0.0169, 0.4269], ["Si", 0.2299, 0.217, 0.4249], ["Si", 0.9586, 0.4095, 0.4342], ["Si", 0.284, 0.7769, 0.43], ["Si", 0.4885, 0.9827, 0.4322], ["Si", 0.7866, 0.2758, 0.4229], ["Si", 0.5297, 0.5198, 0.4236], ["Si", 0.7312, 0.7337, 0.4336], ["Si", 0.1223, 0.3636, 0.3867], ["Si", 0.3809, 0.1176, 0.3864], ["Si", 0.1371, 0.8768, 0.3865], ["Si", 0.381, 0.6307, 0.3863], ["Si", 0.6312, 0.3725, 0.3838], ["Si", 0.8804, 0.1203, 0.3843], ["Si", 0.6241, 0.8726, 0.3891], ["Si", 0.8764, 0.6383, 0.3902], ["Si", 0.9995, 0.2482, 0.341], ["Si", 0.254, 0.0003, 0.3419], ["Si", 0.0055, 0.7528, 0.3447], ["Si", 0.2488, 0.5004, 0.3454], ["Si", 0.5, 0.2485, 0.3432], ["Si", 0.7486, 0.9966, 0.3441], ["Si", 0.5033, 0.7521, 0.3424], ["Si", 0.7567, 0.506, 0.3438], ["Si", 0.125, 0.125, 0.3001], ["Si", 0.375, 0.375, 0.3001], ["Si", 0.125, 0.625, 0.3001], ["Si", 0.375, 0.875, 0.3001], ["Si", 0.625, 0.125, 0.3001], ["Si", 0.875, 0.375, 0.3001], ["Si", 0.625, 0.625, 0.3001], ["Si", 0.875, 0.875, 0.3001], ["Si", 0.0, 0.0, 0.2572], ["Si", 0.25, 0.25, 0.2572], ["Si", 0.0, 0.5, 0.2572], ["Si", 0.25, 0.75, 0.2572], ["Si", 0.5, 0.0, 0.2572], ["Si", 0.75, 0.25, 0.2572], ["Si", 0.5, 0.5, 0.2572], ["Si", 0.75, 0.75, 0.2572], ["Si", 0.125, 0.375, 0.2143], ["Si", 0.375, 0.125, 0.2143], ["Si", 0.125, 0.875, 0.2143], ["Si", 0.375, 0.625, 0.2143], ["Si", 0.625, 0.375, 0.2143], ["Si", 0.875, 0.125, 0.2143], ["Si", 0.625, 0.875, 0.2143], ["Si", 0.875, 0.625, 0.2143], ["Si", 0.0, 0.25, 0.1715], ["Si", 0.25, 0.0, 0.1715], ["Si", 0.0, 0.75, 0.1715], ["Si", 0.25, 0.5, 0.1715], ["Si", 0.5, 0.25, 0.1715], ["Si", 0.75, 0.0, 0.1715], ["Si", 0.5, 0.75, 0.1715], ["Si", 0.75, 0.5, 0.1715], ["Si", 0.125, 0.125, 0.1286], ["Si", 0.375, 0.375, 0.1286], ["Si", 0.125, 0.625, 0.1286], ["Si", 0.375, 0.875, 0.1286], ["Si", 0.625, 0.125, 0.1286], ["Si", 0.875, 0.375, 0.1286], ["Si", 0.625, 0.625, 0.1286], ["Si", 0.875, 0.875, 0.1286], ["Si", 0.9963, 0.0078, 0.0856], ["Si", 0.2487, 0.2479, 0.0851], ["Si", 0.0016, 0.503, 0.0863], ["Si", 0.249, 0.7487, 0.0824], ["Si", 0.4965, 0.0055, 0.0858], ["Si", 0.7492, 0.2472, 0.0863], ["Si", 0.4929, 0.5083, 0.0843], ["Si", 0.7459, 0.7488, 0.0869], ["Si", 0.1238, 0.3751, 0.0436], ["Si", 0.3732, 0.1266, 0.0393], ["Si", 0.1199, 0.8849, 0.0433], ["Si", 0.3656, 0.6197, 0.0333], ["Si", 0.6273, 0.3806, 0.0475], ["Si", 0.8673, 0.1242, 0.0397], ["Si", 0.6193, 0.8759, 0.0455], ["Si", 0.8721, 0.6254, 0.0449], ["Si", 0.974, 0.278, 0.002], ["Si", 0.2607, 0.983, 0.9966], ["Si", 0.9753, 0.7734, 0.0054], ["Si", 0.2595, 0.4543, 0.9912], ["Si", 0.4928, 0.2762, 0.0041], ["Si", 0.7608, 0.9696, 0.9997], ["Si", 0.4759, 0.7834, 0.0001], ["Si", 0.7651, 0.4831, 0.0029], ["O", 0.667, 0.6995, 0.8198], ["O", 0.5152, 0.3872, 0.8902], ["O", 0.0348, 0.2121, 0.8178], ["Be", 0.3899, 0.4805, 0.5682], ["Be", 0.5365, 0.6207, 0.5623], ["O", 0.4899, 0.4699, 0.471], ["O", 0.776, 0.4354, 0.8743], ["Be", 0.8954, 0.8258, 0.6696], ["Be", 0.4565, 0.3804, 0.8451], ["Be", 0.1429, 0.9344, 0.6599], ["Be", 0.18, 0.7511, 0.8602], ["Be", 0.0947, 0.3531, 0.925], ["Al", 0.3295, 0.0314, 0.5957], ["Be", 0.9084, 0.858, 0.7423], ["O", 0.221, 0.6407, 0.7205], ["O", 0.3082, 0.5883, 0.5768], ["Be", 0.6258, 0.6483, 0.9418], ["O", 0.4259, 0.9393, 0.8039], ["Be", 0.4982, 0.3607, 0.6964], ["O", 0.5612, 0.4713, 0.8192], ["Be", 0.0046, 0.4588, 0.525], ["Be", 0.8537, 0.1837, 0.6435], ["Al", 0.8743, 0.9286, 0.6051], ["Be", 0.1206, 0.67, 0.4962], ["Be", 0.0187, 0.6804, 0.9269], ["Be", 0.1865, 0.1087, 0.6755], ["Be", 0.7608, 0.906, 0.8558], ["O", 0.6014, 0.6626, 0.6723], ["Be", 0.9334, 0.847, 0.805], ["O", 0.8678, 0.3785, 0.9853], ["O", 0.3446, 0.8589, 0.5878], ["Be", 0.1202, 0.9769, 0.7518], ["O", 0.6861, 0.0178, 0.9573], ["Be", 0.6803, 0.7469, 0.526], ["O", 0.3885, 0.3698, 0.9819], ["O", 0.5987, 0.8329, 0.7526], ["O", 0.0051, 0.5397, 0.7557], ["Be", 0.9274, 0.313, 0.5818], ["O", 0.2937, 0.8326, 0.8692], ["O", 0.8222, 0.0817, 0.6108], ["Be", 0.3049, 0.6261, 0.8088], ["Be", 0.6951, 0.8266, 0.788], ["Be", 0.6479, 0.7317, 0.868], ["Be", 0.8004, 0.6446, 0.7988], ["Be", 0.2063, 0.4901, 0.5617], ["Al", 0.3092, 0.9607, 0.9029], ["O", 0.9457, 0.5604, 0.43], ["O", 0.2068, 0.801, 0.6595], ["Be", 0.833, 0.0578, 0.7138], ["Be", 0.5954, 0.1447, 0.5806], ["Be", 0.8201, 0.0977, 0.5589], ["O", 0.2205, 0.7022, 0.4676], ["Be", 0.7264, 0.0832, 0.7898], ["O", 0.2141, 0.0276, 0.9463], ["Be", 0.9382, 0.723, 0.8703], ["O", 0.7193, 0.5185, 0.6144], ["O", 0.928, 0.4514, 0.5652], ["Be", 0.2899, 0.7465, 0.6969], ["O", 0.7071, 0.4449, 0.5228], ["O", 0.3179, 0.3913, 0.5393], ["O", 0.8682, 0.8696, 0.9866], ["Be", 0.2976, 0.2211, 0.8749], ["O", 0.8736, 0.9499, 0.5498], ["Be", 0.2486, 0.3824, 0.8066], ["O", 0.9611, 0.3815, 0.4867], ["Be", 0.3901, 0.5187, 0.7502], ["Be", 0.6174, 0.9913, 0.5151], ["Al", 0.2889, 0.2934, 0.7196], ["O", 0.6263, 0.2827, 0.5915], ["O", 0.1772, 0.6758, 0.8186], ["Be", 0.8934, 0.5174, 0.8805], ["O", 0.5238, 0.5811, 0.7519], ["Be", 0.6938, 0.1787, 0.8628], ["Be", 0.6347, 0.4665, 0.7663], ["O", 0.9547, 0.2841, 0.6294], ["O", 0.7759, 0.6874, 0.5605], ["O", 0.3605, 0.8744, 0.9853], ["O", 0.8849, 0.2247, 0.5467], ["O", 0.0067, 0.895, 0.6363], ["O", 0.4245, 0.6968, 0.8182], ["Be", 0.7655, 0.2825, 0.7217], ["Be", 0.3927, 0.8233, 0.8341], ["Be", 0.1506, 0.1818, 0.7904], ["Be", 0.4773, 0.3009, 0.9256], ["O", 0.9209, 0.6088, 0.8319], ["Be", 0.6086, 0.412, 0.6162], ["O", 0.8456, 0.085, 0.7611], ["Be", 0.6793, 0.1577, 0.9432], ["O", 0.6712, 0.8555, 0.8885], ["Be", 0.3047, 0.0233, 0.8147], ["O", 0.4383, 0.2313, 0.7135], ["Al", 0.0638, 0.5612, 0.8088], ["O", 0.1085, 0.6937, 0.6005], ["Al", 0.5447, 0.7183, 0.7193], ["Be", 0.4647, 0.0989, 0.8891], ["O", 0.9578, 0.9524, 0.4658], ["O", 0.3911, 0.202, 0.9124], ["O", 0.1258, 0.1208, 0.4432], ["Be", 0.1439, 0.157, 0.9328], ["O", 0.5247, 0.4779, 0.5721], ["O", 0.5754, 0.6494, 0.5183], ["O", 0.3057, 0.0703, 0.8604], ["O", 0.6048, 0.6263, 0.8945], ["O", 0.7556, 0.2107, 0.9064], ["Be", 0.2527, 0.2813, 0.5666], ["Be", 0.5576, 0.0348, 0.8148], ["O", 0.1799, 0.4501, 0.9483], ["O", 0.2021, 0.0496, 0.7839], ["Be", 0.4934, 0.5718, 0.6571], ["O", 0.3187, 0.5009, 0.7896], ["O", 0.0576, 0.7066, 0.9709], ["Be", 0.6032, 0.3578, 0.5482], ["O", 0.6047, 0.8714, 0.5366], ["O", 0.5492, 0.7199, 0.5975], ["O", 0.8724, 0.3279, 0.7512], ["Be", 0.464, 0.8786, 0.7585], ["O", 0.3397, 0.3108, 0.8379], ["Be", 0.8377, 0.3253, 0.8963], ["O", 0.7622, 0.5324, 0.7697], ["O", 0.8956, 0.6328, 0.9089], ["Al", 0.6283, 0.4837, 0.8719], ["O", 0.7557, 0.2346, 0.4732], ["Be", 0.8799, 0.4669, 0.7579], ["O", 0.0518, 0.232, 0.9601], ["O", 0.5352, 0.2723, 0.514], ["O", 0.5735, 0.2431, 0.961], ["Be", 0.068, 0.314, 0.8556], ["O", 0.8899, 0.8514, 0.8505], ["Al", 0.8964, 0.2137, 0.7907], ["O", 0.1647, 0.372, 0.5918], ["O", 0.7917, 0.8112, 0.6331], ["O", 0.6765, 0.1016, 0.5388], ["O", 0.2277, 0.0351, 0.6377], ["O", 0.5884, 0.1111, 0.7726], ["Be", 0.541, 0.6208, 0.8047], ["O", 0.8587, 0.9218, 0.7035], ["O", 0.8326, 0.7795, 0.7749], ["O", 0.1112, 0.5524, 0.5289], ["O", 0.9809, 0.7076, 0.6811], ["Al", 0.9084, 0.8581, 0.5058], ["O", 0.401, 0.805, 0.7215], ["O", 0.5261, 0.4317, 0.6557], ["O", 0.5647, 0.0457, 0.4727], ["O", 0.2148, 0.2872, 0.7673], ["O", 0.3848, 0.8803, 0.4479], ["O", 0.7707, 0.1922, 0.8235], ["Be", 0.8522, 0.29, 0.5056], ["O", 0.9762, 0.3772, 0.8933], ["O", 0.5015, 0.0331, 0.5945], ["Be", 0.6152, 0.5335, 0.4954], ["Al", 0.7854, 0.5273, 0.5636], ["O", 0.1284, 0.4865, 0.6723], ["O", 0.5611, 0.7719, 0.9569], ["O", 0.6837, 0.5477, 0.9674], ["O", 0.123, 0.4265, 0.83], ["O", 0.0739, 0.744, 0.8883], ["O", 0.4661, 0.9712, 0.9136], ["Al", 0.102, 0.3499, 0.6432], ["O", 0.7724, 0.7808, 0.4817], ["Be", 0.0557, 0.6711, 0.558], ["O", 0.0201, 0.7479, 0.5189], ["Al", 0.2761, 0.7164, 0.6123], ["O", 0.6281, 0.3406, 0.7343], ["Al", 0.6952, 0.6837, 0.6231], ["O", 0.0234, 0.8869, 0.7697], ["Al", 0.507, 0.8702, 0.5803], ["Be", 0.0674, 0.7584, 0.6424], ["Be", 0.2684, 0.5405, 0.6857], ["O", 0.1899, 0.25, 0.6775], ["Al", 0.406, 0.3454, 0.4948], ["O", 0.3582, 0.627, 0.6565], ["Al", 0.0682, 0.5986, 0.7088], ["O", 0.7974, 0.1794, 0.6886], ["O", 0.648, 0.6044, 0.4437], ["Be", 0.588, 0.9011, 0.926], ["O", 0.1597, 0.2439, 0.8935], ["O", 0.2981, 0.2848, 0.4629], ["Be", 0.632, 0.1802, 0.4967], ["O", 0.6935, 0.9542, 0.8148], ["O", 0.3567, 0.4418, 0.7106], ["O", 0.1293, 0.0109, 0.7046], ["O", 0.2904, 0.1531, 0.5645], ["Be", 0.5475, 0.2129, 0.7441], ["O", 0.567, 0.1174, 0.8567]]}, "definitions": "The barrier for holes is the channel's valence edge less the insulator's, and that for electrons is the insulator's conduction edge less the channel's. By our own rule, the glass's valence edge passes over one filled level for every 20 anions, which in oxides usually puts it 0.2 to 0.7 eV under the highest, and with nitrogen can put it further. Its conduction edge passes over up to as many empty levels that are spread over fewer than ten atoms.", "run_times": ["r²SCAN and HSE06 on the channel's crystal in our DFT code (8 atoms): 26 s on 16 vCPUs (Intel Xeon).", "melt, quench and vibrations of the glass with PET-MAD, 6 runs (147 atoms): 2,526 to 6,368 s each on 4 vCPUs (AMD EPYC).", "r²SCAN relaxation of the glass in our DFT code, 6 runs (147 atoms): 114 to 233 s each on 16 vCPUs (AMD EPYC).", "levels of the glass in our DFT code, once with HSE06 and twice with dielectric-dependent PBE0, 6 runs (147 atoms): 139 to 283 s each on 16 vCPUs (AMD EPYC, Intel Xeon).", "melt and quench of the insulator on the channel with PET-MAD, 10 runs (272 atoms): 1,223 to 3,339 s each on 16 vCPUs (AMD EPYC, Intel Xeon).", "r²SCAN relaxation of the stack in our DFT code, 10 runs (272 atoms): 116 to 390 s each on 16 vCPUs (AMD EPYC, Intel Xeon)."]}